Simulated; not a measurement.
{"step": "HCHO* → CH2* + O*", "covered_by": "Si*, 18 in the cell, or 15.6 a nm²", "face": "NiSi₂(111)", "about": "Part of a network of reactions for the thermal atomic layer deposition of NiSi2 on itself. The slab was cut from the crystal at rev-vdW-DF2's lattice (a = 5.437 Å), and is 10.9 Å thick, with its lowest 50% of atoms held and Si outermost. In rev-vdW-DF2 it had the lowest surface energy of 18 endings of 9 low-index faces that aren't polar, each in its smallest cell, at chemical potentials midway between those of the film's equilibria with its two neighbouring solids. In rev-vdW-DF2's tests of this slab with Cl, CO and an adatom, a finer k-mesh than the energies' moved an energy of adsorption by up to 0.02 eV (2.5%), a wider cell (where the site was the same) by 0.009 eV (1.1%), and more held layers by 0.01 eV (1.2%), where the percentages are of those energies' mean size.", "method": "Plane-wave PAW DFT in our DFT code. rev-vdW-DF2 made the structures and vibrations, from starts that learned potentials proposed, and r²SCAN+rVV10, optB88-vdW and RPBE are single points on those structures. optB88-vdW is close kin to rev-vdW-DF2, so their agreement shows little. RPBE has no dispersion, so it binds large fragments too weakly, to the slab and to each other. A star marks what is adsorbed. Energies are electronic, with no zero-point energy unless they say so. PET-MAD ran with D3 dispersion. The slab is Ni36Si72, with its lowest 54 atoms held, in a cell of 1.15 nm² by 30 Å, with a dipole correction. Its k-mesh is 2×2 shifted for structures and 3×3 shifted for energies, which are extrapolated from a Gaussian smearing of 0.2 eV. Each energy had a search for lower electronic states. rev-vdW-DF2's also tested for a magnet, and the other methods have spin only where it found one. In a bond or a structure the slab's atoms are marked (s) and the layer's (l), and z is from the slab's highest atom under the layer alone. Atoms count as bonded within 1.22 times the sum of their covalent radii plus 0.1 Å, and hollows of different stacking aren't told apart. Wavenumbers are with the slab held still, so by the reduced mass the stretch of a bond to one of its atoms is too low, by up to about half where that atom is much the lighter. The layer is held still too, so the stretch of a heavy atom's bond to one of its light atoms can be several times too low. The layer serves as the surface. Its atoms stay near their places in the lowest arrangement found in which all touch the slab, and none of the slab's moves by over about 1.8 Å. Each energy is taken against that layer alone. Whatever the equation names is added to the whole layer. Whether such a layer would form, or last at a process's temperature, isn't tested here. Each reactant and product is at its lowest found, in a cell of its own with the whole layer.", "the_layer_alone_in_rev-vdW-DF2": {"copies_by_their_bonds": {"Si to 1 Ni and 3 Si": 9, "Si to 1 Si": 9}, "contacts_of_bonding_length_between_copies": {"Si–Si": 27}}, "search": "The learned potential PET-MAD began 18 scans and 40 guesses with the bonds half made, and refined the lowest. DFT tried 2 of its lowest paths, and a lower one may exist. Moves between sites are taken to be faster than the step.", "known_errors": ["Against 15 barriers of small molecules on Ru, Rh, Ir and NiAl, derived from measurements (three are those of functionals that match molecular beams, one of them RPBE), the mean absolute error was 0.41 eV (46% of the mean size) in rev-vdW-DF2, 0.50 (55%) in r²SCAN+rVV10, 0.35 (39%) in optB88-vdW and 0.16 (18%) in RPBE. On average rev-vdW-DF2 put the 7 from the gas 0.56 eV (77%) too low, the 5 splittings on the surface 0.29 eV (31%) too low and the 3 recombinations 0.28 eV (22%) too high. In rev-vdW-DF2, 29 differences between them of over 0.2 eV (0.87 on average) were 58% off, and 86% had the right sign. So rev-vdW-DF2 missed our pass mark (0.2 eV and 25%, with differences under 50% off and 85% right in sign). RPBE met it. Trends between faces are barely tested. No measured case had a halogen, a precursor or a large ligand, or was on Mo or a silicide.", "That check is of clean faces. Among spectators only two values were checked, water's binding among O on Ru and CO's barrier to burning among O on Rh (with 0.44 of a layer, against the measured 0.5), and the mean absolute error was 0.18 eV (20% of the mean size) in rev-vdW-DF2, 0.33 (37%) in r²SCAN+rVV10, 0.18 (21%) in optB88-vdW and 0.27 (30%) in RPBE. These are too few for a pass.", "A lower arrangement may exist. A fragment that is no step's reactant has seldom had such a start.", "Of 161 random states and tops on covered faces, a search twice as long from another seed found one lower by over 0.1 eV for 29 (18%), by 1.12 eV at most, and only a higher one for 25. It found one for 1 of the 2 that had none.", "In 14 random cases with no spin in the narrower cells, VASP's r²SCAN+rVV10 gave the saddles' heights over their two ends within 0.008 eV of this program's on average (1.0% of their mean size), and 0.04 eV at worst."], "outcome": "The top is a saddle that was converged on DFT's forces, with a negative curvature along its mode. DFT relaxations from its two sides gave the structures before and after it. Those could stop at 0.05 eV/Å, so either may be a shelf and no true minimum.", "top_above_the_reactants_eV": {"covered": {"rev-vdW-DF2": 1.15, "r²SCAN+rVV10": 1.08, "optB88-vdW": 0.99, "RPBE": 1.18, "range": "0.19 eV, 17% of their mean size (0.16 eV without RPBE)"}, "clean": {"rev-vdW-DF2": 1.02, "r²SCAN+rVV10": 1.04, "optB88-vdW": 0.98, "RPBE": 1.04}}, "top_above_the_free_molecule_eV": {"covered": {"rev-vdW-DF2": -0.57, "r²SCAN+rVV10": -0.89, "optB88-vdW": -0.91, "RPBE": -0.02, "range": "0.89 eV, 149% of their mean size (0.34 eV without RPBE)", "signs": "too near zero to tell"}, "clean": {"rev-vdW-DF2": -0.45, "r²SCAN+rVV10": -0.57, "optB88-vdW": -0.55, "RPBE": 0.14}}, "top_above_the_products_eV": {"covered": {"rev-vdW-DF2": 1.5, "r²SCAN+rVV10": 1.32, "optB88-vdW": 1.33, "RPBE": 1.22, "range": "0.28 eV, 21% of their mean size (0.18 eV without RPBE)"}, "clean": {"rev-vdW-DF2": 0.89, "r²SCAN+rVV10": 0.92, "optB88-vdW": 0.89, "RPBE": 0.95}}, "reaction_energy_eV": {"covered": {"rev-vdW-DF2": -0.35, "r²SCAN+rVV10": -0.24, "optB88-vdW": -0.34, "RPBE": -0.04, "range": "0.31 eV, 128% of their mean size (0.11 eV without RPBE)", "signs": "agree"}, "clean": {"rev-vdW-DF2": 0.13, "r²SCAN+rVV10": 0.13, "optB88-vdW": 0.09, "RPBE": 0.09}}, "rise_of_the_top_from_the_clean_face_eV": {"rev-vdW-DF2": -0.12, "r²SCAN+rVV10": -0.31, "optB88-vdW": -0.36, "RPBE": -0.16, "range": "0.24 eV, 101% of their mean size (0.24 eV without RPBE)", "signs": "agree"}, "rates": {"about": "By transition-state theory, at kT/h over the highest in free energy of the top and the two sides, with no tunnelling, diffusion or count of equivalent paths. Where two fragments meet, a constant is per site, and is to be multiplied by both coverages. The adsorbate's atoms vibrate harmonically on a rigid slab, with imaginary modes and those under 50 cm⁻¹ raised to that, which understates the entropy of what is loosely bound. They leave out the layer's own vibrations and the entropy of its arrangements.", "°C": [200, 300, 400], "forward": {"rev-vdW-DF2_zero_point_change_to_the_top_eV": -0.1, "rev-vdW-DF2_prefactor_over_the_top_at_300_°C_per_s": "1.7e+13", "log10_rate_constant_per_s": {"rev-vdW-DF2": [2.0, 4.0, 5.5], "r²SCAN+rVV10": [2.7, 4.6, 6.0], "optB88-vdW": [3.7, 5.4, 6.7], "RPBE": [1.7, 3.8, 5.3], "range": [2.0, 1.6, 1.4], "range_without_RPBE": [1.7, 1.4, 1.2]}}, "backward": {"rev-vdW-DF2_zero_point_change_to_the_top_eV": -0.07, "rev-vdW-DF2_prefactor_over_the_top_at_300_°C_per_s": "3.2e+13", "log10_rate_constant_per_s": {"rev-vdW-DF2": [-1.8, 0.9, 2.9], "r²SCAN+rVV10": [0.0, 2.4, 4.2], "optB88-vdW": [0.0, 2.4, 4.1], "RPBE": [1.1, 3.4, 4.9], "range": [2.9, 2.5, 2.0], "range_without_RPBE": [1.8, 1.5, 1.3]}}, "from_the_gas": {"about": "Of an ideal gas that is trapped at every collision, and then either leaves or takes this step, on 15 sites a nm².", "collisions_per_site_and_s_at_10_Pa": [15000.0, 13000.0, 12000.0], "log10_chance_per_collision": {"rev-vdW-DF2": [0.0, 0.0, -0.1], "r²SCAN+rVV10": [0.0, 0.0, 0.0], "optB88-vdW": [0.0, 0.0, 0.0], "RPBE": [-3.8, -3.7, -3.6], "range": [3.8, 3.7, 3.6], "range_without_RPBE": [0.0, 0.0, 0.1]}}}, "in_rev-vdW-DF2": {"apart": {"HCHO*": "C to 1 Si; O to 1 Si", "CH2*": "C to 2 Si", "O*": "O to 2 Si"}, "along_the_path": {"before": {"eV_against_the_top_on_the_structures_mesh": -0.95, "parting_C1–O4_Å": 1.45, "bonded": "C to 1 Si; O to 1 Si"}, "top": {"eV_against_the_top_on_the_structures_mesh": 0.0, "parting_C1–O4_Å": 2.34, "bonded": "C to 1 Si; O to 1 Si"}, "after": {"eV_against_the_top_on_the_structures_mesh": -0.07, "parting_C1–O4_Å": 3.34, "bonded": "C to 1 Si; O to 1 Si"}}, "at_the_top": {"bonds_to_the_slab_Å": {"C1–Si(l)": [1.81], "O4–Si(l)": [1.58]}, "own_bonds_Å": {"C1–H2": 1.09, "C1–H3": 1.09}, "bader_charge_e": -1.97, "bader_charges_e": {"C1": -0.77, "H2": 0.07, "H3": 0.07, "O4": -1.34}, "work_function_eV": {"the_layer_alone": 4.77, "with_it": 4.82}, "moment_of_the_cell_μB": 0.6, "wavenumbers_cm-1": "142i 135 152 160 435 608 703 713 792 1341 3049 3147", "structure_Å": "C1 0.00 0.00 4.84; H2 0.56 -0.74 5.42; H3 -0.36 0.86 5.41; O4 2.01 1.15 4.53; Si(l) -0.57 -0.33 3.15; Si(l) 2.66 1.51 3.13"}}, "notes": ["The top's structure and vibrations were found without spin. Its single point has spin, which lowers it by 0.02 eV in rev-vdW-DF2."], "doubts": ["Some of these results are doubtful; see the notes after them."], "notes_on_the_results": {"doubts": ["HCHO* moves an atom of the slab or the layer by 1.34 Å, so it doesn't simply lie on the face as that was cut.", "CH2* moves an atom of the slab or the layer by 1.42 Å, so it doesn't simply lie on the face as that was cut.", "In rev-vdW-DF2 1 of 6 starts of CH2* didn't stay as they were. The lowest of those moved an atom of the surface by 2.0 Å, 0.26 eV below the given state, which may be short-lived.", "The top moves an atom of the slab or the layer by 1.49 Å, so it doesn't simply lie on the face as that was cut.", "In rev-vdW-DF2 the minimum just after the top is shallow, and lies about 1.43 eV above the products' own states. The way on from there wasn't followed, so the barrier may be too low."]}, "run_times": ["a search for a fragment's layers with the learned potential PET-MAD (129 atoms): 3,088 s on 16 vCPUs (AMD EPYC).", "anneals by molecular dynamics, and relaxations with a learned potential, and not DFT (126 atoms): 99 s on one shared H100.", "relaxations with a learned potential, and not DFT (126 atoms): 1 s on one shared H100.", "rev-vdW-DF2 relaxation of a slab in our DFT code, 2 runs (126 atoms): 89 to 115 s each on 16 vCPUs (AMD EPYC).", "rev-vdW-DF2 single point on a slab in our DFT code, with a search for lower electronic states, 4 runs (126 to 130 atoms): 62 to 665 s each on 16 vCPUs (AMD EPYC, Intel Xeon).", "a search for a fragment's poses with the learned potential PET-MAD (130 atoms): 696 s on 16 vCPUs (Intel Xeon).", "a search for a step's saddles with the learned potential PET-MAD (130 atoms): 2,459 s on 16 vCPUs (AMD EPYC).", "rev-vdW-DF2 search for a saddle and its ends in our DFT code, with the learned potential PET-MAD choosing the steps (130 atoms): 1,169 s on 16 vCPUs (Intel Xeon).", "r²SCAN+rVV10 single point on a slab in our DFT code, with a search for lower electronic states (126 atoms): 443 s on 16 vCPUs (Intel Xeon).", "optB88-vdW single point on a slab in our DFT code, with a search for lower electronic states (126 atoms): 143 s on 16 vCPUs (Intel Xeon).", "RPBE single point on a slab in our DFT code, with a search for lower electronic states (126 atoms): 53 s on 16 vCPUs (AMD EPYC).", "r²SCAN+rVV10 single point on a slab in our DFT code, with a search for lower electronic states (130 atoms): 268 s on 32 vCPUs (AMD EPYC).", "optB88-vdW single point on a slab in our DFT code, with a search for lower electronic states (130 atoms): 420 s on 32 vCPUs (Intel Xeon).", "RPBE single point on a slab in our DFT code, with a search for lower electronic states (130 atoms): 305 s on 32 vCPUs (Intel Xeon).", "rev-vdW-DF2 force constants of an adsorbate by finite differences in our DFT code (130 atoms): 478 s on 16 vCPUs (AMD EPYC)."]}